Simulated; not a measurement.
{"formula": "Zr2Pt2GaBi", "space_group": "I-42d", "property": "point defect", "of": {"defect": "Te on Bi's site"}, "method": {"name": "r²SCAN supercell at one k-point, searched from several starting structures in PBEsol, corrected for its size, and set against HSE06's band edges", "program": "VASP 6.6.1, with our DFT code for the band edges and the permittivity, and pydefect 0.10.1 for the correction"}, "notes": ["Charges from +1 to −1 were calculated, in a supercell of 60 atoms whose images lie 11.9 Å apart. There, at one mean-value k-point, away from Γ, VASP relaxed ten defect structures with PBEsol, and then, with r²SCAN, the best at each charge that the defect held. A relaxation stops, often at its first step in the second functional, once it is predicted to gain under 4 meV more in the first or 8 meV in the second, and that gain is counted. One that runs out of steps may have up to 50 meV left. The size correction (after Kumagai and Oba) uses a static permittivity of 22.", "Only the nearest neighbours are listed, so longer bonds may be left out.", "The remaining notes are on the crystal's structure and ground state.", "In an intermetallic compound, boride, carbide or silicide of a transition metal, the gap in r²SCAN can be too wide as well as too narrow.", "With spin–orbit coupling a gap in r²SCAN is usually too narrow, so it needn't be nearer the real one than the gap without."], "caution": "Some of these results are doubtful; see the notes after them.", "values": {"host_band_gap_eV": 1.25, "stable_charges": [1, 0], "further_charges_may_be_stable": true, "transition_levels": [{"charges": "+1/0", "above_valence_band_eV": 1.22, "below_conduction_band_eV": 0.02, "kind": "shallow donor"}], "formation_energy_with_fermi_level_at_valence_band_top_eV": {"+1": -0.29, "0": 0.94}, "formation_energy_with_fermi_level_in_mid_gap_eV": 0.34, "growth_for_these_energies": {"favours_the_defect": "most", "chemical_potentials_from_elements_at_0_K_eV": {"Te": -0.95, "Bi": -0.32}, "in_equilibrium_with": ["solid ZrPt from the Materials Project", "solid ZrPtGa from the Materials Project", "solid ZrTe₂ from the Materials Project", "solid Pt₂ZrGa from our own calculations"]}}, "structure": {"cell": {"a": 6.359, "c": 12.672}, "sites": [["Zr", "8c", 0, 0, 0.2442], ["Pt", "8d", 0.2343, 0.25, 0.125], ["Ga", "4a", 0, 0, 0], ["Bi", "4b", 0, 0, 0.5]], "relaxed_in": "r²SCAN", "starting_structure": "a calculated one from the Open Quantum Materials Database"}, "ground_state": {"method": "r²SCAN", "program": "our DFT code", "energy_above_hull_meV_per_atom": 0, "magnetic_order": "none"}, "notes_on_the_results": {"notes": ["Aligned by the mean electrostatic potential, HSE06's valence-band top lies 0.17 eV below r²SCAN's, and its conduction-band bottom 0.02 eV below r²SCAN's, whose gap is 1.09 eV with the supercell's settings. These values leave out spin–orbit coupling, which narrows the ground state's gap by 0.14 eV. Unless it is said below, a deep level stays put while those edges move, so its depth changes by that edge's shift.", "The level (+1/0) is shallow: no deeper state of its electron was found by a search that began in PBEsol, and a hydrogen-like model with a calculated band mass of 0.86 free-electron masses binds it by roughly 0.024 eV.", "At a charge of +1, it has 4 Pt at 2.77 Å and 6 Zr at 3.18 to 3.25 Å, where Bi had 4 Pt at 2.81 Å and 6 Zr at 3.18 to 3.24 Å.", "This method can miss carriers that trap themselves on low-spin Co in its oxides, so it may miss one on Pt here, and a shallow level may in truth be deep. At a charge of −1 the extra electrons spread widely from each of the search's usual starting structures that settled in PBEsol, whose conduction band lies too low. So four distorted starting structures were relaxed again at a k-point where that band lies 0.17 eV higher. None gave a settled structure with those electrons localised in the gap. A DX centre isn't ruled out.", "With the Fermi level less than 0.29 eV above the valence-band top its energy is below zero, so it would form until it had pushed the Fermi level back."], "on_the_method": {"known_error": "Twenty donors' levels were 0.15 eV from measured ones on average, but the seven deeper than 0.1 eV were 0.4 off and the worst 1.4; formation energies were 0.5 eV off for Schottky and Frenkel pairs, nearly all in halides, and a like calculation of neutral oxygen vacancies was 0.8 eV off."}}, "run_times": {"this_property": ["Our DFT code, r²SCAN single point (12 atoms, 32 k-points): 12 s on 4 vCPUs (AMD EPYC).", "Our DFT code, HSE06 single point with band energies (12 atoms, 75 k-points, bands at 1 k-point): 83 s on 16 vCPUs (AMD EPYC).", "Our DFT code, r²SCAN single point with band energies (12 atoms, 75 k-points, bands at 4 k-points): 15 s on 4 vCPUs (AMD EPYC).", "Our DFT code, r²SCAN DFPT Γ-point phonons, permittivity and Born charges with their ground state (12 atoms, 5×5×5 k-mesh, further k-points of its own for the field's response): 84 s on 16 vCPUs (AMD EPYC).", "pydefect, finite-size charge corrections, 9 runs: 2 to 3 s each on 4 vCPUs (AMD EPYC), summing to 21 s.", "Its runs, timed or not, include those on the perfect crystal, and any on an element, but not those behind its hull of competing phases."]}}